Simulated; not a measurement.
{"formula": "LaMg3", "space_group": "Fm-3m", "property": "vacancy", "of": {"defect": "La vacancy", "charge": 0}, "method": {"name": "r²SCAN supercell, relaxed in a fixed cell", "program": "dft", "known_error": "In 25 pure metals the vacancy's energy was 0.3 eV from the measured one on average and up to 1.1 eV off; no alloy or metallic compound was checked, and of magnetic compounds only two oxides, whose O vacancies were 0.3 and 0.9 eV too high."}, "notes": ["It is in a supercell of 48 atoms that repeats every 10.6 Å.", "Its cell was run without spin, so no moment was looked for.", "In the compound the chemical potential of La is at most its element's, and wherever it is lower, the vacancy costs less by as much."], "caution": "Some of these results are doubtful; see the notes after them.", "structure": {"cell": {"a": 7.501}, "sites": [["La", "4a", 0, 0, 0], ["Mg", "4b", 0.5, 0.5, 0.5], ["Mg", "8c", 0.25, 0.25, 0.25]], "relaxed_in": "r²SCAN", "starting_structure": "a measured one from the Crystallography Open Database"}, "values": {"formation_energy_with_its_atom_put_in_its_element_eV": 0.99, "the_same_with_no_atom_moved_eV": 1.93, "element_as": "double hcp La (space group P6_3/mmc)", "change_of_net_moment_muB": null}, "ground_state": {"method": "r²SCAN", "program": "dft", "energy_above_hull_meV_per_atom": 0, "magnetic_order": "none"}, "notes_on_the_results": {"notes": ["The energy with no atom moved is rough, since it adds the gain by relaxing as found on the relaxation's coarser k-points.", "Relaxing moves the nearest atoms: 14 Mg by between 0.49 Å inwards and 0.10 Å outwards. The distances that shorten by 0.4 Å or more, to under 3.6 Å, are 12 Mg–Mg from 3.75 to 3.31 Å.", "The final run's finer k-points lowered the vacancy's energy by 0.15 eV, which is included. A learned potential (PET-OMat) gave DFT its first guess, and found no other low minimum by pushing the atoms around this vacancy. From the undistorted crystal, DFT reached the same energy.", "The remaining notes are on the crystal's structure and ground state.", "Learned potentials relaxed some other structures of this formula and put them higher, and DFT didn't calculate them, so one may still be lower."]}, "run_times": {"this_property": ["The learned potential PET-OMat, relaxations of a supercell with a vacancy (47 atoms, 1 defect position): 19 s on 16 vCPUs (Intel Xeon).", "r²SCAN relaxation in a fixed cell, 3 runs (18 k-points): from 17 s (47 atoms, 3 steps) to 22 s (47 atoms, 5 steps) on 16 vCPUs (AMD EPYC), summing to 60 s.", "r²SCAN single point, 2 runs (4 atoms): 5 s (6×6×6 k-mesh) and 7 s (12×12×12 k-mesh) on 4 vCPUs (AMD EPYC).", "r²SCAN single point, 2 runs (47 atoms): 13 s (18 k-points) and 40 s (144 k-points) on 16 vCPUs (AMD EPYC).", "Together these used 36 vCPU-minutes.", "Its runs, timed or not, include those on the perfect crystal, but not any shared ones behind its element's energy."]}}